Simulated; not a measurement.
{"material": "amorphous Al₀.₈Sm₀.₂O₁.₀₉N₀.₂₇ on GaN", "family": "amorphous insulators on GaN and silicon carbide", "design": {"channel": "GaN", "host": "Al", "guest": "Sm", "share": 0.2, "nitrogen": 0.2}, "what": "one periodic stack of amorphous Al₀.₈Sm₀.₂O₁.₀₉N₀.₂₇ and GaN(0001), with two interfaces", "formula": "Al44Ga120Sm11H18N137O66", "method": "Quenched from the melt with the learned potential PET-MAD, and partly relaxed in r²SCAN (our DFT code) with the channel's inner planes held. The barriers use this stack's line-up, HSE06 edges for the channel, and dielectric-dependent PBE0 edges for the vibrating glass. The channel is two mirrored halves, whose backs are capped with hydrogen and face each other across a gap.", "check_against_measurements": {"summary": "Barriers for holes were compared with 18 photoemission values from three groups, mostly of simple oxides on GaN. A change of insulator within one group's values was 0.63 eV off, against 1.03 eV for predicting no change, but among the metal oxides alone it was hardly better than predicting no change. Barriers for electrons failed the same check (1.6 eV off, no better than no change), and oxynitrides, the interface's own dipole and the other properties are unchecked.", "properties": {"barrier for holes": {"bar": "missed, with an error in a change of 0.63 eV, where 0.5 was allowed and predicting no change gives 1.03", "least_change_taken_as_resolved": "0.65 eV"}}, "failed": {"barrier for electrons": "an error in a change of 1.63 eV, against a bar of 0.50 and 1.60 for predicting no change"}}, "known_limit": "Against 12 measured cases on GaN and SiC, ten of this method's conduction edges were within about 0.8 eV, as often high as low. MgO's was about 3 eV too low, and that of an oxide of Al and Ti 1.5 eV too high. So a change in the barrier for electrons between insulators was no better than predicting none. Where our DFT code holds a lanthanide's 4f shell in the core, it uses pslibrary's PAW files with an added f projector. That projector was set by agreement with VASP, so a repeat in VASP isn't wholly independent.", "caveats": ["The learned potential treated Sm as Y. DFT has Sm with its 4f shell in the core, so the edges leave out any 4f levels.", "By our own rule, a cell is partly crystallised if its cations' strongest Bragg peak is over half a perfect crystal's. Glassy ones have 0.15 to 0.4 of it, and some lie between.", "The hybrid's gaps of these glasses can miss those of real films by about 2 eV either way. Silica's is 9.9 eV against a measured 8.9 (Afanas'ev and Stesmans, 2000), and MgO's barriers on GaN are 2.3 eV for holes and 0.1 for electrons, against a measured 1.2 and 2.8 (Supardan and colleagues, 2019)."], "against_photoemission": "This very pair wasn't compared. In the check's Al₂O₃ on GaN, the insulator's conduction edge over the channel's valence edge is 0.13 eV above the median of 3 series of measurements (whose values span 0.8 eV), and the barrier for holes is within 0.1 eV of the median of 2 series of measurements (whose values span 0.8 eV). Nitrogen moves the valence edge, and this design may miss by another amount.", "quench_ps": 13.8, "partly_crystallised": false, "strongest_bragg_peak_of_the_cations": 0.148, "barriers_ev": {"electrons": 1.641, "holes": 0.589}, "r2scan_gap_at_one_k_point_ev": 1.314, "largest_force_left_ev_angstrom": 0.082, "structure_from_learned_potential": {"lattice_angstrom": [[9.567, 5.524, 0.0], [-9.567, 5.524, 0.0], [0.0, 0.0, 46.5]], "sites_fractional": [["Ga", 0.0033, 0.5027, 0.603], ["Ga", 0.1764, 0.836, 0.6045], ["Ga", 0.0013, 0.9939, 0.6049], ["Ga", 0.1675, 0.3354, 0.6071], ["Ga", 0.3336, 0.6653, 0.6018], ["Ga", 0.3317, 0.1701, 0.6023], ["Ga", 0.5003, 0.5002, 0.6024], ["Ga", 0.6686, 0.8304, 0.602], ["Ga", 0.504, 0.0039, 0.6018], ["Ga", 0.6704, 0.3343, 0.602], ["Ga", 0.8366, 0.6649, 0.602], ["Ga", 0.8392, 0.167, 0.602], ["N", 0.169, 0.668, 0.5894], ["N", 0.3378, 0.0052, 0.5892], ["N", 0.1606, 0.1664, 0.5902], ["N", 0.3314, 0.4974, 0.5892], ["N", 0.5023, 0.8344, 0.5896], ["N", 0.5036, 0.3346, 0.5897], ["N", 0.6691, 0.6639, 0.5886], ["N", 0.836, 0.9978, 0.5901], ["N", 0.6718, 0.168, 0.5891], ["N", 0.8365, 0.4995, 0.589], ["N", 0.0065, 0.8311, 0.5899], ["N", 0.0039, 0.3362, 0.5902], ["Ga", 0.1668, 0.6672, 0.5474], ["Ga", 0.3334, 0.0006, 0.5473], ["Ga", 0.1649, 0.1669, 0.5482], ["Ga", 0.3321, 0.4987, 0.5475], ["Ga", 0.5003, 0.8334, 0.5472], ["Ga", 0.5003, 0.3335, 0.5474], ["Ga", 0.6668, 0.6659, 0.547], ["Ga", 0.8343, 0.9996, 0.5476], ["Ga", 0.6674, 0.1669, 0.5471], ["Ga", 0.834, 0.5001, 0.5471], ["Ga", 0.0015, 0.8336, 0.5478], ["Ga", 0.0017, 0.3342, 0.5479], ["N", 0.0, 0.5, 0.5338], ["N", 0.1667, 0.8333, 0.5338], ["N", 0.0, 0.0, 0.5338], ["N", 0.1667, 0.3333, 0.5338], ["N", 0.3333, 0.6667, 0.5338], ["N", 0.3333, 0.1667, 0.5338], ["N", 0.5, 0.5, 0.5338], ["N", 0.6667, 0.8333, 0.5338], ["N", 0.5, 0.0, 0.5338], ["N", 0.6667, 0.3333, 0.5338], ["N", 0.8333, 0.6667, 0.5338], ["N", 0.8333, 0.1667, 0.5338], ["Ga", 0.0, 0.5, 0.4917], ["Ga", 0.1667, 0.8333, 0.4917], ["Ga", 0.0, 0.0, 0.4917], ["Ga", 0.1667, 0.3333, 0.4917], ["Ga", 0.3333, 0.6667, 0.4917], ["Ga", 0.3333, 0.1667, 0.4917], ["Ga", 0.5, 0.5, 0.4917], ["Ga", 0.6667, 0.8333, 0.4917], ["Ga", 0.5, 0.0, 0.4917], ["Ga", 0.6667, 0.3333, 0.4917], ["Ga", 0.8333, 0.6667, 0.4917], ["Ga", 0.8333, 0.1667, 0.4917], ["N", 0.1667, 0.6667, 0.4779], ["N", 0.3333, 1.0, 0.4779], ["N", 0.1667, 0.1667, 0.4779], ["N", 0.3333, 0.5, 0.4779], ["N", 0.5, 0.8333, 0.4779], ["N", 0.5, 0.3333, 0.4779], ["N", 0.6667, 0.6667, 0.4779], ["N", 0.8333, 1.0, 0.4779], ["N", 0.6667, 0.1667, 0.4779], ["N", 0.8333, 0.5, 0.4779], ["N", 0.0, 0.8333, 0.4779], ["N", 1.0, 0.3333, 0.4779], ["Ga", 0.1667, 0.6667, 0.4358], ["Ga", 0.3333, 1.0, 0.4358], ["Ga", 0.1667, 0.1667, 0.4358], ["Ga", 0.3333, 0.5, 0.4358], ["Ga", 0.5, 0.8333, 0.4358], ["Ga", 0.5, 0.3333, 0.4358], ["Ga", 0.6667, 0.6667, 0.4358], ["Ga", 0.8333, 1.0, 0.4358], ["Ga", 0.6667, 0.1667, 0.4358], ["Ga", 0.8333, 0.5, 0.4358], ["Ga", 0.0, 0.8333, 0.4358], ["Ga", 1.0, 0.3333, 0.4358], ["N", 0.0, 0.5, 0.4221], ["N", 0.1667, 0.8333, 0.4221], ["N", 0.0, 0.0, 0.4221], ["N", 0.1667, 0.3333, 0.4221], ["N", 0.3333, 0.6667, 0.4221], ["N", 0.3333, 0.1667, 0.4221], ["N", 0.5, 0.5, 0.4221], ["N", 0.6667, 0.8333, 0.4221], ["N", 0.5, 0.0, 0.4221], ["N", 0.6667, 0.3333, 0.4221], ["N", 0.8333, 0.6667, 0.4221], ["N", 0.8333, 0.1667, 0.4221], ["Ga", 0.0, 0.5, 0.38], ["Ga", 0.1667, 0.8333, 0.38], ["Ga", 0.0, 0.0, 0.38], ["Ga", 0.1667, 0.3333, 0.38], ["Ga", 0.3333, 0.6667, 0.38], ["Ga", 0.3333, 0.1667, 0.38], ["Ga", 0.5, 0.5, 0.38], ["Ga", 0.6667, 0.8333, 0.38], ["Ga", 0.5, 0.0, 0.38], ["Ga", 0.6667, 0.3333, 0.38], ["Ga", 0.8333, 0.6667, 0.38], ["Ga", 0.8333, 0.1667, 0.38], ["N", 0.1667, 0.6667, 0.3662], ["N", 0.3333, 1.0, 0.3662], ["N", 0.1667, 0.1667, 0.3662], ["N", 0.3333, 0.5, 0.3662], ["N", 0.5, 0.8333, 0.3662], ["N", 0.5, 0.3333, 0.3662], ["N", 0.6667, 0.6667, 0.3662], ["N", 0.8333, 1.0, 0.3662], ["N", 0.6667, 0.1667, 0.3662], ["N", 0.8333, 0.5, 0.3662], ["N", 0.0, 0.8333, 0.3662], ["N", 1.0, 0.3333, 0.3662], ["H", 0.3333, 1.0, 0.3443], ["H", 0.1667, 0.1667, 0.3443], ["H", 0.3333, 0.5, 0.3443], ["H", 0.5, 0.8333, 0.3443], ["H", 0.6667, 0.6667, 0.3443], ["H", 0.6667, 0.1667, 0.3443], ["H", 0.8333, 0.5, 0.3443], ["H", 0.0, 0.8333, 0.3443], ["H", 1.0, 0.3333, 0.3443], ["Ga", 0.0018, 0.4982, 0.0014], ["Ga", 0.164, 0.8342, 0.0007], ["Ga", 0.9968, 0.9954, 0.0006], ["Ga", 0.1723, 0.3363, 0.0011], ["Ga", 0.337, 0.671, 0.9962], ["Ga", 0.3351, 0.1658, 0.9993], ["Ga", 0.4963, 0.4992, 0.9964], ["Ga", 0.6639, 0.8328, 0.0009], ["Ga", 0.5049, 0.0029, 0.9998], ["Ga", 0.672, 0.3379, 0.0011], ["Ga", 0.8325, 0.665, 0.0025], ["Ga", 0.8423, 0.1681, 0.998], ["N", 0.1684, 0.6683, 0.0124], ["N", 0.3332, 0.0009, 0.0138], ["N", 0.1669, 0.1635, 0.0125], ["N", 0.3366, 0.504, 0.0131], ["N", 0.5002, 0.8336, 0.0145], ["N", 0.4995, 0.334, 0.0126], ["N", 0.6624, 0.6636, 0.0124], ["N", 0.8326, 0.9987, 0.0139], ["N", 0.6758, 0.1714, 0.0127], ["N", 0.8369, 0.501, 0.0154], ["N", 0.9988, 0.8331, 0.0149], ["N", 0.0044, 0.3332, 0.0142], ["Ga", 0.168, 0.6671, 0.0551], ["Ga", 0.3338, 0.0004, 0.0557], ["Ga", 0.167, 0.1661, 0.0555], ["Ga", 0.3348, 0.5018, 0.0551], ["Ga", 0.4993, 0.8329, 0.0557], ["Ga", 0.4996, 0.3339, 0.0552], ["Ga", 0.6649, 0.6657, 0.0554], ["Ga", 0.833, 0.0001, 0.0558], ["Ga", 0.6682, 0.167, 0.0552], ["Ga", 0.8339, 0.4998, 0.0567], ["Ga", 0.0004, 0.8337, 0.0565], ["Ga", 0.0001, 0.3328, 0.056], ["N", 0.0, 0.5, 0.0696], ["N", 0.1667, 0.8333, 0.0696], ["N", 0.0, 0.0, 0.0696], ["N", 0.1667, 0.3333, 0.0696], ["N", 0.3333, 0.6667, 0.0696], ["N", 0.3333, 0.1667, 0.0696], ["N", 0.5, 0.5, 0.0696], ["N", 0.6667, 0.8333, 0.0696], ["N", 0.5, 0.0, 0.0696], ["N", 0.6667, 0.3333, 0.0696], ["N", 0.8333, 0.6667, 0.0696], ["N", 0.8333, 0.1667, 0.0696], ["Ga", 0.0, 0.5, 0.1117], ["Ga", 0.1667, 0.8333, 0.1117], ["Ga", 0.0, 0.0, 0.1117], ["Ga", 0.1667, 0.3333, 0.1117], ["Ga", 0.3333, 0.6667, 0.1117], ["Ga", 0.3333, 0.1667, 0.1117], ["Ga", 0.5, 0.5, 0.1117], ["Ga", 0.6667, 0.8333, 0.1117], ["Ga", 0.5, 0.0, 0.1117], ["Ga", 0.6667, 0.3333, 0.1117], ["Ga", 0.8333, 0.6667, 0.1117], ["Ga", 0.8333, 0.1667, 0.1117], ["N", 0.1667, 0.6667, 0.1255], ["N", 0.3333, 1.0, 0.1255], ["N", 0.1667, 0.1667, 0.1255], ["N", 0.3333, 0.5, 0.1255], ["N", 0.5, 0.8333, 0.1255], ["N", 0.5, 0.3333, 0.1255], ["N", 0.6667, 0.6667, 0.1255], ["N", 0.8333, 1.0, 0.1255], ["N", 0.6667, 0.1667, 0.1255], ["N", 0.8333, 0.5, 0.1255], ["N", 0.0, 0.8333, 0.1255], ["N", 1.0, 0.3333, 0.1255], ["Ga", 0.1667, 0.6667, 0.1676], ["Ga", 0.3333, 1.0, 0.1676], ["Ga", 0.1667, 0.1667, 0.1676], ["Ga", 0.3333, 0.5, 0.1676], ["Ga", 0.5, 0.8333, 0.1676], ["Ga", 0.5, 0.3333, 0.1676], ["Ga", 0.6667, 0.6667, 0.1676], ["Ga", 0.8333, 1.0, 0.1676], ["Ga", 0.6667, 0.1667, 0.1676], ["Ga", 0.8333, 0.5, 0.1676], ["Ga", 0.0, 0.8333, 0.1676], ["Ga", 1.0, 0.3333, 0.1676], ["N", 0.0, 0.5, 0.1813], ["N", 0.1667, 0.8333, 0.1813], ["N", 0.0, 0.0, 0.1813], ["N", 0.1667, 0.3333, 0.1813], ["N", 0.3333, 0.6667, 0.1813], ["N", 0.3333, 0.1667, 0.1813], ["N", 0.5, 0.5, 0.1813], ["N", 0.6667, 0.8333, 0.1813], ["N", 0.5, 0.0, 0.1813], ["N", 0.6667, 0.3333, 0.1813], ["N", 0.8333, 0.6667, 0.1813], ["N", 0.8333, 0.1667, 0.1813], ["Ga", 0.0, 0.5, 0.2234], ["Ga", 0.1667, 0.8333, 0.2234], ["Ga", 0.0, 0.0, 0.2234], ["Ga", 0.1667, 0.3333, 0.2234], ["Ga", 0.3333, 0.6667, 0.2234], ["Ga", 0.3333, 0.1667, 0.2234], ["Ga", 0.5, 0.5, 0.2234], ["Ga", 0.6667, 0.8333, 0.2234], ["Ga", 0.5, 0.0, 0.2234], ["Ga", 0.6667, 0.3333, 0.2234], ["Ga", 0.8333, 0.6667, 0.2234], ["Ga", 0.8333, 0.1667, 0.2234], ["N", 0.1667, 0.6667, 0.2372], ["N", 0.3333, 1.0, 0.2372], ["N", 0.1667, 0.1667, 0.2372], ["N", 0.3333, 0.5, 0.2372], ["N", 0.5, 0.8333, 0.2372], ["N", 0.5, 0.3333, 0.2372], ["N", 0.6667, 0.6667, 0.2372], ["N", 0.8333, 1.0, 0.2372], ["N", 0.6667, 0.1667, 0.2372], ["N", 0.8333, 0.5, 0.2372], ["N", 0.0, 0.8333, 0.2372], ["N", 1.0, 0.3333, 0.2372], ["H", 0.3333, 1.0, 0.2591], ["H", 0.1667, 0.1667, 0.2591], ["H", 0.3333, 0.5, 0.2591], ["H", 0.5, 0.8333, 0.2591], ["H", 0.6667, 0.6667, 0.2591], ["H", 0.6667, 0.1667, 0.2591], ["H", 0.8333, 0.5, 0.2591], ["H", 0.0, 0.8333, 0.2591], ["H", 1.0, 0.3333, 0.2591], ["Sm", 0.3099, 0.1341, 0.8961], ["Al", 0.2947, 0.2276, 0.7289], ["O", 0.2696, 0.5931, 0.8302], ["Sm", 0.7003, 0.9705, 0.7108], ["N", 0.955, 0.0695, 0.806], ["O", 0.3551, 0.9551, 0.6916], ["Al", 0.8622, 0.9021, 0.7826], ["Al", 0.2159, 0.7216, 0.8351], ["O", 0.2153, 0.6403, 0.6935], ["O", 0.1046, 0.4214, 0.7829], ["O", 0.4473, 0.5758, 0.6911], ["O", 0.6248, 0.1425, 0.8809], ["O", 0.7088, 0.1846, 0.6929], ["Sm", 0.5006, 0.7988, 0.7708], ["Al", 0.3339, 0.9851, 0.949], ["O", 0.9663, 0.4657, 0.962], ["Al", 0.6841, 0.1733, 0.6557], ["Al", 0.365, 0.8382, 0.8928], ["N", 0.8867, 0.1653, 0.9572], ["O", 0.3188, 0.6613, 0.891], ["O", 0.2421, 0.0438, 0.7886], ["Al", 0.8522, 0.5179, 0.9448], ["Al", 0.2637, 0.4781, 0.8018], ["O", 0.137, 0.7584, 0.8047], ["N", 0.5481, 0.6628, 0.85], ["O", 0.0098, 0.5792, 0.7447], ["O", 0.2803, 0.3355, 0.8152], ["O", 0.5853, 0.4865, 0.8058], ["O", 0.9697, 0.974, 0.9595], ["Sm", 0.5392, 0.063, 0.8349], ["O", 0.0045, 0.3664, 0.6883], ["N", 0.7147, 0.0027, 0.8501], ["Sm", 0.2035, 0.0121, 0.6717], ["O", 0.377, 0.1239, 0.7379], ["Al", 0.9119, 0.4496, 0.8421], ["O", 0.961, 0.3193, 0.849], ["Al", 0.9864, 0.2229, 0.6671], ["O", 0.311, 0.1927, 0.6404], ["N", 0.8718, 0.4764, 0.8025], ["O", 0.4707, 0.5036, 0.6416], ["Al", 0.6825, 0.3348, 0.798], ["N", 0.6375, 0.5461, 0.7392], ["Al", 0.5163, 0.335, 0.9463], ["O", 0.0053, 0.523, 0.6437], ["Al", 0.8885, 0.1275, 0.8366], ["O", 0.7124, 0.1814, 0.7999], ["O", 0.317, 0.6744, 0.7424], ["Sm", 0.3129, 0.5072, 0.9297], ["Al", 0.9634, 0.4453, 0.7709], ["O", 0.3656, 0.1652, 0.9563], ["Sm", 0.1487, 0.0915, 0.8286], ["N", 0.7722, 0.7694, 0.6952], ["N", 0.9493, 0.7929, 0.7754], ["O", 0.6665, 0.7909, 0.6412], ["Al", 0.681, 0.3147, 0.8921], ["O", 0.0516, 0.3309, 0.9144], ["Sm", 0.587, 0.3464, 0.7157], ["Al", 0.6113, 0.6501, 0.7127], ["Al", 0.8201, 0.9813, 0.9448], ["Al", 0.6845, 0.1627, 0.7613], ["O", 0.1195, 0.1588, 0.734], ["O", 0.6948, 0.7942, 0.8017], ["Al", 0.3906, 0.9782, 0.7287], ["O", 0.9657, 0.6521, 0.9199], ["N", 0.813, 0.4775, 0.6975], ["Al", 0.0641, 0.1982, 0.9417], ["Al", 0.5168, 0.4961, 0.7697], ["O", 0.3106, 0.945, 0.9114], ["Al", 0.8397, 0.5034, 0.6589], ["Al", 0.3823, 0.8683, 0.6617], ["Al", 0.173, 0.6768, 0.7301], ["O", 0.68, 0.3883, 0.9621], ["N", 0.3675, 0.2784, 0.6939], ["O", 0.8379, 0.1719, 0.6426], ["Al", 0.9744, 0.0028, 0.7183], ["N", 0.3599, 0.6798, 0.9562], ["Al", 0.6848, 0.019, 0.8883], ["O", 0.9819, 0.9448, 0.6439], ["Al", 0.5063, 0.8505, 0.9467], ["Al", 0.6679, 0.6464, 0.8256], ["Al", 0.9186, 0.3239, 0.9378], ["Al", 0.9847, 0.8066, 0.942], ["Al", 0.366, 0.5865, 0.8621], ["O", 0.7052, 0.3364, 0.6422], ["N", 0.5525, 1.0, 0.7445], ["O", 0.6639, 0.8554, 0.9596], ["O", 0.8099, 0.3666, 0.9187], ["Al", 0.4358, 0.3342, 0.8265], ["O", 0.8416, 0.6911, 0.8333], ["O", 0.2334, 0.8634, 0.6427], ["O", 0.529, 0.022, 0.6422], ["N", 0.8625, 0.2856, 0.7469], ["Al", 0.9396, 0.6715, 0.8046], ["O", 0.2239, 0.8472, 0.7442], ["O", 0.0504, 0.6186, 0.8524], ["Al", 0.3975, 0.6887, 0.7089], ["O", 0.3425, 0.6769, 0.6422], ["O", 0.1559, 0.8736, 0.9607], ["Sm", 0.9447, 0.7137, 0.8772], ["O", 0.9184, 0.8494, 0.9106], ["O", 0.0852, 0.9519, 0.8675], ["O", 0.8565, 0.6672, 0.9635], ["O", 0.7703, 0.4304, 0.8634], ["O", 0.5622, 0.7595, 0.7293], ["O", 0.3346, 0.87, 0.8564], ["O", 0.491, 0.869, 0.8132], ["O", 0.537, 0.8924, 0.9079], ["Al", 0.9863, 0.0095, 0.8914], ["O", 0.8297, 0.6475, 0.6426], ["Sm", 0.8798, 0.6852, 0.727], ["Al", 0.1438, 0.8723, 0.7756], ["O", 0.1268, 0.1332, 0.9144], ["O", 0.4959, 0.8222, 0.6814], ["Al", 0.0836, 0.3185, 0.8767], ["O", 0.8297, 0.0227, 0.9069], ["N", 0.5007, 0.2246, 0.811], ["O", 0.0539, 0.9068, 0.707], ["O", 0.5302, 0.3095, 0.9089], ["O", 0.6174, 0.2854, 0.761], ["N", 0.1638, 0.3512, 0.6492], ["Al", 0.8603, 0.3435, 0.7093], ["Al", 0.1345, 0.506, 0.6657], ["Al", 0.3368, 0.3462, 0.6606], ["N", 0.4907, 0.9938, 0.9605], ["O", 0.4766, 0.4664, 0.9556], ["Sm", 0.9991, 0.1975, 0.7655], ["O", 0.19, 0.3346, 0.9614], ["N", 0.8461, 0.9746, 0.7475], ["O", 0.4185, 0.572, 0.7813], ["Al", 0.6101, 0.8355, 0.8327], ["O", 0.0184, 0.1429, 0.8639], ["O", 0.3854, 0.3222, 0.7611], ["Al", 0.4124, 0.182, 0.7755], ["Al", 0.4964, 0.672, 0.6573], ["Al", 0.823, 0.7991, 0.6584], ["O", 0.3493, 0.2178, 0.8552], ["O", 0.2657, 0.4172, 0.8771], ["O", 0.9252, 0.0813, 0.6903]]}, "structure_after_r2scan": {"lattice_angstrom": [[9.567, 5.524, 0.0], [-9.567, 5.524, 0.0], [0.0, 0.0, 46.5]], "sites_fractional": [["Ga", 0.0015, 0.5029, 0.6029], ["Ga", 0.1746, 0.836, 0.6041], ["Ga", 0.9979, 0.9929, 0.6046], ["Ga", 0.1656, 0.3352, 0.607], ["Ga", 0.332, 0.6653, 0.6016], ["Ga", 0.3303, 0.1717, 0.6023], ["Ga", 0.4994, 0.5013, 0.6026], ["Ga", 0.6658, 0.8314, 0.6016], ["Ga", 0.5017, 0.0036, 0.602], ["Ga", 0.6684, 0.3348, 0.6019], ["Ga", 0.8352, 0.6654, 0.6018], ["Ga", 0.8374, 0.1675, 0.602], ["N", 0.1672, 0.6678, 0.5891], ["N", 0.3366, 0.0066, 0.5892], ["N", 0.158, 0.1657, 0.59], ["N", 0.3303, 0.4975, 0.5891], ["N", 0.5001, 0.8351, 0.5891], ["N", 0.5026, 0.3359, 0.5895], ["N", 0.668, 0.665, 0.5885], ["N", 0.8339, 0.9986, 0.5898], ["N", 0.67, 0.1683, 0.5891], ["N", 0.835, 0.4998, 0.5888], ["N", 0.0049, 0.8311, 0.5896], ["N", 0.002, 0.3363, 0.5901], ["Ga", 0.1665, 0.6672, 0.5474], ["Ga", 0.3334, 0.0009, 0.5475], ["Ga", 0.1645, 0.1669, 0.5482], ["Ga", 0.3319, 0.4986, 0.5476], ["Ga", 0.5, 0.8335, 0.5472], ["Ga", 0.5002, 0.3338, 0.5474], ["Ga", 0.6666, 0.6659, 0.547], ["Ga", 0.8342, 0.9999, 0.5476], ["Ga", 0.6672, 0.1668, 0.5472], ["Ga", 0.8339, 0.5002, 0.5471], ["Ga", 0.0013, 0.8336, 0.5478], ["Ga", 0.0016, 0.3342, 0.548], ["N", 0.0, 0.5, 0.5338], ["N", 0.1667, 0.8333, 0.5338], ["N", 0.0, 0.0, 0.5338], ["N", 0.1667, 0.3333, 0.5338], ["N", 0.3333, 0.6667, 0.5338], ["N", 0.3333, 0.1667, 0.5338], ["N", 0.5, 0.5, 0.5338], ["N", 0.6667, 0.8333, 0.5338], ["N", 0.5, 0.0, 0.5338], ["N", 0.6667, 0.3333, 0.5338], ["N", 0.8333, 0.6667, 0.5338], ["N", 0.8333, 0.1667, 0.5338], ["Ga", 0.0, 0.5, 0.4917], ["Ga", 0.1667, 0.8333, 0.4917], ["Ga", 0.0, 0.0, 0.4917], ["Ga", 0.1667, 0.3333, 0.4917], ["Ga", 0.3333, 0.6667, 0.4917], ["Ga", 0.3333, 0.1667, 0.4917], ["Ga", 0.5, 0.5, 0.4917], ["Ga", 0.6667, 0.8333, 0.4917], ["Ga", 0.5, 0.0, 0.4917], ["Ga", 0.6667, 0.3333, 0.4917], ["Ga", 0.8333, 0.6667, 0.4917], ["Ga", 0.8333, 0.1667, 0.4917], ["N", 0.1667, 0.6667, 0.4779], ["N", 0.3333, 1.0, 0.4779], ["N", 0.1667, 0.1667, 0.4779], ["N", 0.3333, 0.5, 0.4779], ["N", 0.5, 0.8333, 0.4779], ["N", 0.5, 0.3333, 0.4779], ["N", 0.6667, 0.6667, 0.4779], ["N", 0.8333, 1.0, 0.4779], ["N", 0.6667, 0.1667, 0.4779], ["N", 0.8333, 0.5, 0.4779], ["N", 0.0, 0.8333, 0.4779], ["N", 1.0, 0.3333, 0.4779], ["Ga", 0.1667, 0.6667, 0.4358], ["Ga", 0.3333, 1.0, 0.4358], ["Ga", 0.1667, 0.1667, 0.4358], ["Ga", 0.3333, 0.5, 0.4358], ["Ga", 0.5, 0.8333, 0.4358], ["Ga", 0.5, 0.3333, 0.4358], ["Ga", 0.6667, 0.6667, 0.4358], ["Ga", 0.8333, 1.0, 0.4358], ["Ga", 0.6667, 0.1667, 0.4358], ["Ga", 0.8333, 0.5, 0.4358], ["Ga", 0.0, 0.8333, 0.4358], ["Ga", 1.0, 0.3333, 0.4358], ["N", 0.0, 0.5, 0.4221], ["N", 0.1667, 0.8333, 0.4221], ["N", 0.0, 0.0, 0.4221], ["N", 0.1667, 0.3333, 0.4221], ["N", 0.3333, 0.6667, 0.4221], ["N", 0.3333, 0.1667, 0.4221], ["N", 0.5, 0.5, 0.4221], ["N", 0.6667, 0.8333, 0.4221], ["N", 0.5, 0.0, 0.4221], ["N", 0.6667, 0.3333, 0.4221], ["N", 0.8333, 0.6667, 0.4221], ["N", 0.8333, 0.1667, 0.4221], ["Ga", 0.0, 0.5, 0.38], ["Ga", 0.1667, 0.8333, 0.38], ["Ga", 0.0, 0.0, 0.38], ["Ga", 0.1667, 0.3333, 0.38], ["Ga", 0.3333, 0.6667, 0.38], ["Ga", 0.3333, 0.1667, 0.38], ["Ga", 0.5, 0.5, 0.38], ["Ga", 0.6667, 0.8333, 0.38], ["Ga", 0.5, 0.0, 0.38], ["Ga", 0.6667, 0.3333, 0.38], ["Ga", 0.8333, 0.6667, 0.38], ["Ga", 0.8333, 0.1667, 0.38], ["N", 0.1667, 0.6667, 0.3662], ["N", 0.3333, 1.0, 0.3662], ["N", 0.1667, 0.1667, 0.3662], ["N", 0.3333, 0.5, 0.3662], ["N", 0.5, 0.8333, 0.3662], ["N", 0.5, 0.3333, 0.3662], ["N", 0.6667, 0.6667, 0.3662], ["N", 0.8333, 1.0, 0.3662], ["N", 0.6667, 0.1667, 0.3662], ["N", 0.8333, 0.5, 0.3662], ["N", 0.0, 0.8333, 0.3662], ["N", 1.0, 0.3333, 0.3662], ["H", 0.3333, 1.0, 0.3443], ["H", 0.1667, 0.1667, 0.3443], ["H", 0.3333, 0.5, 0.3443], ["H", 0.5, 0.8333, 0.3443], ["H", 0.6667, 0.6667, 0.3443], ["H", 0.6667, 0.1667, 0.3443], ["H", 0.8333, 0.5, 0.3443], ["H", 0.0, 0.8333, 0.3443], ["H", 1.0, 0.3333, 0.3443], ["Ga", 0.9983, 0.4956, 0.0014], ["Ga", 0.1612, 0.8326, 0.0015], ["Ga", 0.9946, 0.9935, 0.0019], ["Ga", 0.1703, 0.3356, 0.0014], ["Ga", 0.3357, 0.6706, 0.9969], ["Ga", 0.3324, 0.1645, 1.0], ["Ga", 0.4957, 0.4988, 0.9977], ["Ga", 0.6634, 0.8337, 0.0006], ["Ga", 0.5029, 0.0023, 0.0001], ["Ga", 0.6699, 0.3363, 0.0017], ["Ga", 0.8304, 0.6641, 0.004], ["Ga", 0.8407, 0.165, 0.9976], ["N", 0.1656, 0.6661, 0.0126], ["N", 0.3312, 0.9999, 0.0143], ["N", 0.1653, 0.1635, 0.013], ["N", 0.335, 0.5031, 0.0135], ["N", 0.4996, 0.8336, 0.0147], ["N", 0.4976, 0.3325, 0.0133], ["N", 0.6608, 0.6643, 0.0131], ["N", 0.8306, 0.998, 0.0146], ["N", 0.6746, 0.1703, 0.0129], ["N", 0.8348, 0.4992, 0.0159], ["N", 0.9974, 0.8314, 0.0161], ["N", 0.0022, 0.3315, 0.0143], ["Ga", 0.1674, 0.6666, 0.0551], ["Ga", 0.3335, 0.0003, 0.0559], ["Ga", 0.1669, 0.1663, 0.0556], ["Ga", 0.3343, 0.5015, 0.0552], ["Ga", 0.4994, 0.833, 0.0557], ["Ga", 0.4994, 0.3336, 0.0555], ["Ga", 0.6645, 0.6663, 0.0556], ["Ga", 0.8323, 0.0001, 0.056], ["Ga", 0.6684, 0.1668, 0.0551], ["Ga", 0.8338, 0.4995, 0.0569], ["Ga", 0.0003, 0.8335, 0.057], ["Ga", 0.9997, 0.3324, 0.0559], ["N", 0.0, 0.5, 0.0696], ["N", 0.1667, 0.8333, 0.0696], ["N", 0.0, 0.0, 0.0696], ["N", 0.1667, 0.3333, 0.0696], ["N", 0.3333, 0.6667, 0.0696], ["N", 0.3333, 0.1667, 0.0696], ["N", 0.5, 0.5, 0.0696], ["N", 0.6667, 0.8333, 0.0696], ["N", 0.5, 0.0, 0.0696], ["N", 0.6667, 0.3333, 0.0696], ["N", 0.8333, 0.6667, 0.0696], ["N", 0.8333, 0.1667, 0.0696], ["Ga", 0.0, 0.5, 0.1117], ["Ga", 0.1667, 0.8333, 0.1117], ["Ga", 0.0, 0.0, 0.1117], ["Ga", 0.1667, 0.3333, 0.1117], ["Ga", 0.3333, 0.6667, 0.1117], ["Ga", 0.3333, 0.1667, 0.1117], ["Ga", 0.5, 0.5, 0.1117], ["Ga", 0.6667, 0.8333, 0.1117], ["Ga", 0.5, 0.0, 0.1117], ["Ga", 0.6667, 0.3333, 0.1117], ["Ga", 0.8333, 0.6667, 0.1117], ["Ga", 0.8333, 0.1667, 0.1117], ["N", 0.1667, 0.6667, 0.1255], ["N", 0.3333, 1.0, 0.1255], ["N", 0.1667, 0.1667, 0.1255], ["N", 0.3333, 0.5, 0.1255], ["N", 0.5, 0.8333, 0.1255], ["N", 0.5, 0.3333, 0.1255], ["N", 0.6667, 0.6667, 0.1255], ["N", 0.8333, 1.0, 0.1255], ["N", 0.6667, 0.1667, 0.1255], ["N", 0.8333, 0.5, 0.1255], ["N", 0.0, 0.8333, 0.1255], ["N", 1.0, 0.3333, 0.1255], ["Ga", 0.1667, 0.6667, 0.1676], ["Ga", 0.3333, 1.0, 0.1676], ["Ga", 0.1667, 0.1667, 0.1676], ["Ga", 0.3333, 0.5, 0.1676], ["Ga", 0.5, 0.8333, 0.1676], ["Ga", 0.5, 0.3333, 0.1676], ["Ga", 0.6667, 0.6667, 0.1676], ["Ga", 0.8333, 1.0, 0.1676], ["Ga", 0.6667, 0.1667, 0.1676], ["Ga", 0.8333, 0.5, 0.1676], ["Ga", 0.0, 0.8333, 0.1676], ["Ga", 1.0, 0.3333, 0.1676], ["N", 0.0, 0.5, 0.1813], ["N", 0.1667, 0.8333, 0.1813], ["N", 0.0, 0.0, 0.1813], ["N", 0.1667, 0.3333, 0.1813], ["N", 0.3333, 0.6667, 0.1813], ["N", 0.3333, 0.1667, 0.1813], ["N", 0.5, 0.5, 0.1813], ["N", 0.6667, 0.8333, 0.1813], ["N", 0.5, 0.0, 0.1813], ["N", 0.6667, 0.3333, 0.1813], ["N", 0.8333, 0.6667, 0.1813], ["N", 0.8333, 0.1667, 0.1813], ["Ga", 0.0, 0.5, 0.2234], ["Ga", 0.1667, 0.8333, 0.2234], ["Ga", 0.0, 0.0, 0.2234], ["Ga", 0.1667, 0.3333, 0.2234], ["Ga", 0.3333, 0.6667, 0.2234], ["Ga", 0.3333, 0.1667, 0.2234], ["Ga", 0.5, 0.5, 0.2234], ["Ga", 0.6667, 0.8333, 0.2234], ["Ga", 0.5, 0.0, 0.2234], ["Ga", 0.6667, 0.3333, 0.2234], ["Ga", 0.8333, 0.6667, 0.2234], ["Ga", 0.8333, 0.1667, 0.2234], ["N", 0.1667, 0.6667, 0.2372], ["N", 0.3333, 1.0, 0.2372], ["N", 0.1667, 0.1667, 0.2372], ["N", 0.3333, 0.5, 0.2372], ["N", 0.5, 0.8333, 0.2372], ["N", 0.5, 0.3333, 0.2372], ["N", 0.6667, 0.6667, 0.2372], ["N", 0.8333, 1.0, 0.2372], ["N", 0.6667, 0.1667, 0.2372], ["N", 0.8333, 0.5, 0.2372], ["N", 0.0, 0.8333, 0.2372], ["N", 1.0, 0.3333, 0.2372], ["H", 0.3333, 1.0, 0.2591], ["H", 0.1667, 0.1667, 0.2591], ["H", 0.3333, 0.5, 0.2591], ["H", 0.5, 0.8333, 0.2591], ["H", 0.6667, 0.6667, 0.2591], ["H", 0.6667, 0.1667, 0.2591], ["H", 0.8333, 0.5, 0.2591], ["H", 0.0, 0.8333, 0.2591], ["H", 1.0, 0.3333, 0.2591], ["Sm", 0.2967, 0.133, 0.8975], ["Al", 0.2866, 0.2262, 0.7285], ["O", 0.2505, 0.584, 0.8314], ["Sm", 0.6888, 0.9612, 0.7097], ["N", 0.9319, 0.059, 0.8067], ["O", 0.3472, 0.9487, 0.6914], ["Al", 0.8448, 0.895, 0.7829], ["Al", 0.1961, 0.712, 0.8363], ["O", 0.2011, 0.6379, 0.6928], ["O", 0.0878, 0.4218, 0.7848], ["O", 0.4244, 0.5631, 0.6902], ["O", 0.6068, 0.138, 0.8835], ["O", 0.7014, 0.1875, 0.6926], ["Sm", 0.4776, 0.7902, 0.7717], ["Al", 0.3273, 0.9819, 0.9499], ["O", 0.9556, 0.4586, 0.9624], ["Al", 0.6797, 0.1736, 0.6554], ["Al", 0.3467, 0.8296, 0.8936], ["N", 0.8809, 0.1587, 0.9571], ["O", 0.303, 0.6545, 0.891], ["O", 0.234, 0.0338, 0.788], ["Al", 0.8461, 0.5176, 0.9456], ["Al", 0.2453, 0.4702, 0.803], ["O", 0.1217, 0.7506, 0.8055], ["N", 0.5335, 0.6589, 0.8507], ["O", 0.9973, 0.5765, 0.746], ["O", 0.2576, 0.3239, 0.8158], ["O", 0.5629, 0.4804, 0.806], ["O", 0.9575, 0.9544, 0.9631], ["Sm", 0.5129, 0.0595, 0.8365], ["O", 0.9986, 0.3618, 0.6887], ["N", 0.6978, 0.9979, 0.8511], ["Sm", 0.1964, 0.0142, 0.6716], ["O", 0.3617, 0.1169, 0.7369], ["Al", 0.8926, 0.4425, 0.8421], ["O", 0.9431, 0.3143, 0.8494], ["Al", 0.9819, 0.221, 0.6669], ["O", 0.3106, 0.2013, 0.6398], ["N", 0.8536, 0.4709, 0.8027], ["O", 0.4702, 0.5066, 0.6417], ["Al", 0.6671, 0.3272, 0.7976], ["N", 0.6189, 0.5359, 0.7392], ["Al", 0.5114, 0.3332, 0.9475], ["O", 0.9989, 0.52, 0.6434], ["Al", 0.8698, 0.122, 0.8371], ["O", 0.699, 0.1764, 0.7997], ["O", 0.2939, 0.6528, 0.7418], ["Sm", 0.3165, 0.5107, 0.9297], ["Al", 0.9478, 0.4414, 0.7715], ["O", 0.3608, 0.1638, 0.9576], ["Sm", 0.1257, 0.07, 0.8284], ["N", 0.7431, 0.754, 0.6931], ["N", 0.9393, 0.793, 0.7772], ["O", 0.6601, 0.7942, 0.6405], ["Al", 0.6673, 0.3121, 0.8928], ["O", 0.0378, 0.331, 0.9141], ["Sm", 0.5781, 0.3333, 0.7137], ["Al", 0.5884, 0.6345, 0.7121], ["Al", 0.8215, 0.9637, 0.9427], ["Al", 0.6724, 0.1578, 0.7613], ["O", 0.1122, 0.1575, 0.733], ["O", 0.6748, 0.7891, 0.8017], ["Al", 0.3778, 0.9726, 0.7284], ["O", 0.9575, 0.6582, 0.9217], ["N", 0.8135, 0.4796, 0.6971], ["Al", 0.0562, 0.212, 0.9408], ["Al", 0.4967, 0.4868, 0.7696], ["O", 0.2989, 0.9397, 0.9128], ["Al", 0.8357, 0.5039, 0.6586], ["Al", 0.3747, 0.8634, 0.6612], ["Al", 0.1569, 0.668, 0.7298], ["O", 0.6746, 0.3835, 0.963], ["N", 0.358, 0.2753, 0.6934], ["O", 0.8338, 0.1727, 0.6426], ["Al", 0.9695, 0.0045, 0.7183], ["N", 0.3577, 0.6831, 0.9571], ["Al", 0.6679, 0.0154, 0.889], ["O", 0.9721, 0.9412, 0.6432], ["Al", 0.5041, 0.8526, 0.9468], ["Al", 0.6471, 0.6403, 0.825], ["Al", 0.9009, 0.3161, 0.9377], ["Al", 0.9741, 0.8074, 0.9446], ["Al", 0.3508, 0.5797, 0.8622], ["O", 0.6998, 0.3363, 0.642], ["N", 0.5395, 0.9964, 0.7443], ["O", 0.6609, 0.8556, 0.9597], ["O", 0.8006, 0.3703, 0.9187], ["Al", 0.4157, 0.3247, 0.8256], ["O", 0.8203, 0.6844, 0.8325], ["O", 0.2289, 0.8616, 0.6421], ["O", 0.5253, 0.0205, 0.6424], ["N", 0.85, 0.2832, 0.7469], ["Al", 0.923, 0.6658, 0.8052], ["O", 0.2148, 0.8388, 0.7446], ["O", 0.0286, 0.6108, 0.853], ["Al", 0.3793, 0.6778, 0.7086], ["O", 0.3409, 0.68, 0.6415], ["O", 0.1504, 0.8709, 0.962], ["Sm", 0.9151, 0.7038, 0.8783], ["O", 0.888, 0.8529, 0.9156], ["O", 0.0567, 0.9398, 0.8704], ["O", 0.8489, 0.6616, 0.9654], ["O", 0.7501, 0.4217, 0.8633], ["O", 0.5421, 0.745, 0.7293], ["O", 0.3069, 0.8604, 0.8581], ["O", 0.4667, 0.8582, 0.8158], ["O", 0.5209, 0.8846, 0.9079], ["Al", 0.9653, 0.0075, 0.8923], ["O", 0.8244, 0.6465, 0.6422], ["Sm", 0.8645, 0.6839, 0.7274], ["Al", 0.1316, 0.8627, 0.7757], ["O", 0.1047, 0.1259, 0.9161], ["O", 0.483, 0.813, 0.6815], ["Al", 0.0692, 0.3158, 0.8762], ["O", 0.815, 0.0263, 0.9068], ["N", 0.4865, 0.2224, 0.8101], ["O", 0.037, 0.8998, 0.7067], ["O", 0.5224, 0.3152, 0.91], ["O", 0.6013, 0.2761, 0.7607], ["N", 0.1584, 0.3519, 0.6491], ["Al", 0.855, 0.3425, 0.7092], ["Al", 0.1247, 0.5018, 0.6658], ["Al", 0.3333, 0.3526, 0.6609], ["N", 0.4868, 0.9943, 0.961], ["O", 0.4758, 0.4657, 0.9575], ["Sm", 0.9933, 0.1969, 0.7664], ["O", 0.1853, 0.337, 0.9617], ["N", 0.8372, 0.965, 0.7469], ["O", 0.3966, 0.5591, 0.7819], ["Al", 0.5932, 0.8316, 0.8336], ["O", 0.0027, 0.1392, 0.8644], ["O", 0.3675, 0.3127, 0.7615], ["Al", 0.4009, 0.1751, 0.7746], ["Al", 0.4933, 0.6733, 0.6577], ["Al", 0.8126, 0.7958, 0.6578], ["O", 0.3377, 0.2042, 0.8545], ["O", 0.252, 0.4088, 0.8769], ["O", 0.9216, 0.0772, 0.6893]]}, "definitions": "The barrier for holes is the channel's valence edge less the insulator's, and that for electrons is the insulator's conduction edge less the channel's. By our own rule, the glass's valence edge passes over one filled level for every 20 anions, which in oxides usually puts it 0.2 to 0.7 eV under the highest, and with nitrogen can put it further. Its conduction edge passes over up to as many empty levels that are spread over fewer than ten atoms.", "run_times": ["r²SCAN and HSE06 on the channel's crystal in our DFT code (4 atoms): 11 s on 16 vCPUs (Intel Xeon).", "melt, quench and vibrations of the glass with PET-MAD, 6 runs (118 atoms): 1,243 to 2,029 s each on 4 vCPUs (AMD EPYC, Intel Xeon).", "r²SCAN relaxation of the glass in our DFT code, 6 runs (118 atoms): 107 to 232 s each on 16 vCPUs (AMD EPYC, Intel Xeon).", "levels of the glass in our DFT code, once with HSE06 and twice with dielectric-dependent PBE0, 6 runs (118 atoms): 180 to 576 s each on 16 vCPUs (AMD EPYC, Intel Xeon).", "melt and quench of the insulator on the channel with PET-MAD, 10 runs (306 atoms): 788 to 1,403 s each on 16 vCPUs (AMD EPYC, Intel Xeon).", "r²SCAN relaxation of the stack in our DFT code, 10 runs (396 atoms): 362 to 858 s each on 16 vCPUs (AMD EPYC, Intel Xeon)."]}